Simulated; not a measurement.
{"formula": "Cs2AgCrI6", "space_group": "Fm-3m", "property": "band gap", "method": {"name": "HSE06, without phonons or spin–orbit coupling, but for the values that name the coupling", "program": "dft", "known_error": "In our tests on 44 magnetic insulators of 3d metals, HSE06 missed the measured gap, mostly an edge of absorption, by 0.7 eV on average, and was usually too wide."}, "notes": ["Whether the gap is direct is judged in the zone of the magnetic cell, which is twice as large as the crystal's primitive cell and folds its bands.", "That is with the moments along c, and is only an estimate, since a magnet's band edges may be other states in the two methods.", "The remaining notes are on the crystal's structure and ground state.", "r²SCAN+U+rVV10 can choose the wrong magnetic order, or give one to a crystal that really has none."], "caution": "The crystal's structure or ground state is in some doubt; see the notes after the results.", "values": {"band_gap_eV": 1.16, "gap_type": "indirect", "least_direct_gap_eV": 1.19, "band_gap_with_spin_orbit_eV": 0.99, "sizes_of_the_largest_moments_within_atomic_spheres_μB": {"Cr": 3.3}}, "structure": {"cell": {"a": 11.494}, "sites": [["Cs", "8c", 0.25, 0.25, 0.25], ["Ag", "4a", 0, 0, 0], ["Cr", "4b", 0.5, 0.5, 0.5], ["I", "24e", 0.2585, 0, 0]], "relaxed_in": "r²SCAN+U+rVV10 (U = 1 eV on Cr)", "starting_structure": "a calculated one from the Alexandria database"}, "ground_state": {"method": "r²SCAN+U+rVV10", "program": "dft", "energy_above_hull_meV_per_atom": 25, "band_gap_eV": 0.65, "band_gap_with_spin_orbit_eV": 0.48, "magnetic_order": "antiferromagnetic"}, "notes_on_the_results": {"notes": ["The gap with spin–orbit coupling is HSE06's, less the 0.17 eV that the coupling takes from the gap in r²SCAN+U+rVV10 on this structure.", "The remaining notes are on the crystal's structure and ground state.", "In its magnetic order, a distortion strains the crystal by up to 0.4% and shifts atoms by up to 0.02 Å, which is averaged out in the structure that is given.", "The ground state's band edges weren't searched for again with spin–orbit coupling, so its gap with that may be too wide."]}, "run_times": {"this_property": ["HSE06 single point with band energies (20 atoms, 18 k-points, bands at 7 k-points, spin-polarised): 88 s on 32 vCPUs (Intel Xeon)."]}}